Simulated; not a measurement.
{"formula": "C17H17BrO3", "space_group": "P-1", "property": "orbital make-up of the electronic states", "method": {"name": "r²SCAN+rVV10, with Löwdin's projections of the states", "program": "our DFT code", "known_error": "In our tests on 61 crystals, our DFT code and VASP agreed within 0.05 eV on a centre and 1 point on a share nine times in ten, but another choice of orbitals often changes a share by 10 to 60% of itself, and typically moves a centre by 0.1 eV, or by 0.3 for an early metal's d and 0.7 for a metal's p."}, "notes": ["Our DFT code projects the states on free atoms' orbitals, made orthogonal by Löwdin's method, and our own script averages over energy, so counts and shares are approximate.", "A shell's centre is the mean energy of the middle 80% of its filled states, over all its element's atoms, and its marks are the means around their 10% and 90% points. Its count includes its share of the bonds, so a formally empty shell has one too.", "What a shell has below the lowest energy that is counted, as in the 2s bands of N, O and F, is left out, so its count can be short.", "Energies are from the valence-band top, and states are counted down to −12 eV. A shell may have gaps between its marks, so its centre is a mean and needn't be a level. Weight in a distant band can pull a mark far out, and the centre too.", "The shares of the highest filled and the lowest empty state are means over any states that are degenerate with them. Those within 0.3 eV can differ, since a flatter band nearby can outweigh that state.", "The rest of the states lies in shells that aren't named, such as most elements' outer s, or in no orbital, as between the atoms.", "These states are calculated without spin–orbit coupling, which would split Br 4p.", "The remaining notes are on the crystal's structure and ground state.", "In a crystal of molecules, the gap in r²SCAN+rVV10 was typically 35 to 45% narrower than by G₀W₀ in our tests."], "structure": {"cell": {"a": 6.549, "b": 7.128, "c": 15.894, "alpha": 81.59, "beta": 80.26, "gamma": 75.38}, "sites": [["C", "2i", -0.0025, 0.2725, 0.121], ["C", "2i", 0.0083, 0.3711, 0.4141], ["C", "2i", 0.0538, 0.6851, 0.7292], ["C", "2i", 0.0915, 0.2343, 0.3391], ["C", "2i", 0.1221, 0.1971, 0.9702], ["C", "2i", 0.1205, 0.0249, 0.375], ["C", "2i", 0.1599, 0.475, 0.7114], ["C", "2i", 0.1632, 0.2556, 0.0445], ["C", "2i", 0.1892, 0.4823, 0.6138], ["C", "2i", 0.2232, 0.4332, 0.396], ["C", "2i", 0.2765, 0.1739, 0.8987], ["C", "2i", 0.3117, 0.2864, 0.3288], ["C", "2i", 0.3306, 0.9639, 0.4111], ["C", "2i", 0.362, 0.2913, 0.0466], ["C", "2i", 0.4713, 0.2144, 0.9022], ["C", "2i", 0.4677, 0.0961, 0.3577], ["C", "2i", 0.484, 0.7272, 0.025], ["H", "2i", 0.0298, 0.8358, 0.0309], ["H", "2i", 0.0223, 0.7043, 0.5217], ["H", "2i", 0.0498, 0.3833, 0.7406], ["H", "2i", 0.1702, 0.7729, 0.7262], ["H", "2i", 0.2062, 0.339, 0.593], ["H", "2i", 0.2059, 0.5857, 0.3696], ["H", "2i", 0.2462, 0.1217, 0.8425], ["H", "2i", 0.3082, 0.4193, 0.7389], ["H", "2i", 0.3107, 0.4071, 0.4509], ["H", "2i", 0.3316, 0.5354, 0.5856], ["H", "2i", 0.293, 0.994, 0.4786], ["H", "2i", 0.3685, 0.3495, 0.2651], ["H", "2i", 0.3322, 0.6962, 0.0226], ["H", "2i", 0.3991, 0.3328, 0.104], ["H", "2i", 0.3993, 0.8077, 0.4106], ["H", "2i", 0.414, 0.8777, 0.6074], ["H", "2i", 0.4446, 0.9738, 0.6988], ["O", "2i", -0.0074, 0.9251, 0.3789], ["O", "2i", 0.0757, 0.308, 0.1882], ["O", "2i", 0.1828, 0.7459, 0.8767], ["Br", "2i", 0.3136, 0.8122, 0.195]], "relaxed_in": "r²SCAN+rVV10", "starting_structure": "a measured one from the Crystallography Open Database"}, "values": {"filled_shells": {"C 2p": {"electrons_per_atom": 2.8, "centre_eV": -4.58, "lower_mark_eV": -9.0, "upper_mark_eV": -1.3}, "H 1s": {"electrons_per_atom": 0.7, "centre_eV": -5.15, "lower_mark_eV": -9.7, "upper_mark_eV": -2.1}, "O 2p": {"electrons_per_atom": 4.5, "centre_eV": -3.67, "lower_mark_eV": -7.4, "upper_mark_eV": -0.6}, "Br 4p": {"electrons_per_atom": 5.0, "centre_eV": -2.37, "lower_mark_eV": -5.5, "upper_mark_eV": -0.8}}, "shares_within_0.3_eV_of_the_valence_band_top_percent": {"O 2p": 55, "C 2p": 38, "H 1s": 4, "the rest": 3}, "shares_within_0.3_eV_of_the_conduction_band_bottom_percent": {"C 2p": 77, "O 2p": 16, "Br 4p": 2, "H 1s": 1, "the rest": 5}, "shares_of_the_highest_filled_state_percent": {"O 2p": 55, "C 2p": 39, "H 1s": 4, "the rest": 2}, "shares_of_the_lowest_empty_state_percent": {"C 2p": 77, "O 2p": 18, "Br 4p": 1, "the rest": 4}}, "ground_state": {"method": "r²SCAN+rVV10", "program": "our DFT code", "energy_above_hull_meV_per_atom": 198, "magnetic_order": "none"}, "notes_on_the_results": {"notes": ["The remaining notes are on the crystal's structure and ground state.", "Its volume ends 7% smaller than in the measured structure from which it began. The calculation leaves out thermal and zero-point expansion."]}, "run_times": {"this_property": ["Our DFT code, r²SCAN+rVV10 single point with density of states (76 atoms, 48 k-points, 288-point k-mesh for the density of states): 5.5 min on 16 vCPUs (Intel Xeon)."]}}